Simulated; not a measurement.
{"formula": "Ag2MnTe3", "space_group": "C2/c", "property": "relaxed structure and formation energy", "method": {"name": "r²SCAN+rVV10", "program": "dft"}, "notes": ["A learned potential took the relaxation's first steps, and DFT finished it. No distortion of lower symmetry was looked for, except any that an order of spins or orbitals brings, so the crystal may be unstable against one.", "The values with spin–orbit coupling rest on a further run, with no atom moved and the spins started along c. All the others leave it out.", "The hull is built from a list of measured and predicted phases of these elements, in the same method. Most of those were relaxed by a learned potential and then loosely by DFT, which in a few left the potential's cell as it was.", "In our tests the cohesive energies of 22 transition metals missed by 0.4 eV per atom on average, and a compound carries its elements' errors in proportion.", "The states at the Fermi level are averaged over about 0.1 eV.", "A label such as Te1 counts that element's sites, in the structure's order.", "The formation energy is relative to fcc Ag, antiferromagnetic δ-Mn (lower in r²SCAN+rVV10 than its usual form) and trigonal Te.", "Our list of phases has no other structure of this formula, so none was compared.", "r²SCAN+rVV10 can give a metal moments that are too large, or that the real one lacks, and can choose the wrong order."], "caution": "Some of these results are doubtful; see the notes after them.", "values": {"formation_energy_eV_per_atom": -0.184, "energy_above_hull_meV_per_atom": 62, "cohesive_energy_eV_per_atom": 3.07, "band_gap_eV": 0.0, "states_at_fermi_level_per_eV_per_atom": 0.3, "unenhanced_sommerfeld_coefficient_mJ_per_K2_per_mol_of_atoms": 0.72, "density_g_per_cm3": 7.16, "volume_Å3_per_atom": 25.24, "magnetic_order": "ferromagnetic", "kind_of_order_is_decided_in_this_method": true, "net_moment_μB_per_formula_unit": 3.52, "formation_energy_with_spin_orbit_eV_per_atom": -0.18, "band_gap_with_spin_orbit_eV": 0.0, "states_at_fermi_level_with_spin_orbit_per_eV_per_atom": 0.32, "dimensions_of_bonding": 3, "is_polar": false, "nearest_neighbours_Å": {"Mn–Te": 2.73, "Ag–Te": 2.8}, "neighbours": {"Ag": "5 Te at 2.80 to 3.14 Å, 1 Ag at 2.81 Å and 1 Mn at 3.09 Å", "Mn": "5 Te (4 at 2.73 and 1 at 2.78 Å) and 2 Ag at 3.09 Å", "Te1": "1 Mn at 2.78 Å and 4 Ag (2 at 2.80 and 2 at 2.91 Å)", "Te2": "2 Mn at 2.73 Å and 3 Ag (1 at 2.86, 1 at 2.91 and 1 at 3.14 Å)"}, "shortest_distances_of_other_pairs_Å": {"Mn–Mn": 3.99}, "lowest_mixture_of_other_formulas": [{"formula": "Ag2Te", "space_group": "P2_1/c", "share_of_atoms": 0.5, "formation_energy_eV_per_atom": -0.081, "structure_is_from": "the Materials Project"}, {"formula": "MnTe2", "space_group": "P-3m1", "share_of_atoms": 0.5, "formation_energy_eV_per_atom": -0.41, "structure_is_by_analogy": true}], "energy_above_that_mixture_meV_per_atom": 62}, "structure": {"cell": {"a": 11.883, "b": 7.107, "c": 7.316, "beta": 101.33}, "sites": [["Ag", "8f", 0.164, 0.1502, 0.5652], ["Mn", "4e", 0, 0.6116, 0.25], ["Te", "4e", 0, 1.0032, 0.25], ["Te", "8f", 0.1563, 0.4481, 0.0719]], "relaxed_in": "r²SCAN+rVV10", "before_relaxation": {"source": "a calculated one from the Alexandria database", "space_group": "C2/c", "cell": {"a": 12.01, "b": 7.302, "c": 7.459, "beta": 93.73}, "sites": [["Ag", "8f", 0.1463, 0.1606, 0.4905], ["Mn", "4e", 0, 0.5917, 0.25], ["Te", "4e", 0, 0.9645, 0.25], ["Te", "8f", 0.1495, 0.4516, 0.0325]]}}, "notes_on_the_results": {"notes": ["The crystal's relaxation moved far from the starting structure.", "Through its 5 Te, Ag shares edges with 4 Ag and 2 Mn, and corners with 4 Ag (Ag–Te–Ag 103 to 138°) and 4 Mn. Through its 5 Te, Mn shares edges with 4 Ag and 2 Mn, and corners with 8 Ag.", "The MnTe₂ in the mixture lies 5 meV per atom below a measured form, which is in space group Pa-3 (COD 1011352)."], "on_the_method": {"known_error": "On compounds with a large volume per atom in our tests, it missed measured formation enthalpies by 0.06 eV per atom and volumes by 1.7% on average. Its competing phases and elements may have used any of our builds. Put on one zero, their energies agreed within 0.13 meV per atom in nine of ten, but about one magnetic run in fifty ended in another state."}}, "run_times": {"relaxation_and_ground_state": ["The learned potential PET-OMat, first guess at the structure, which DFT may not use (12 atoms): 7 s on 4 vCPUs (AMD EPYC).", "r²SCAN+rVV10 single point (12 atoms, 36 k-points, spin-polarised): 18 s on 4 vCPUs (Intel Xeon).", "r²SCAN+rVV10 single point, 29 runs (spin-polarised): from 8 s (12 atoms, 5×5×5 k-mesh, light settings) to 5.0 min (48 atoms, 96 k-points) on 16 vCPUs, summing to 29 min.", "r²SCAN+rVV10 relaxation, 5 runs (spin-polarised): from 55 s (12 atoms, 144 k-points, 6 steps) to 2.9 min (24 atoms, 64 k-points, 7 steps) on 16 vCPUs (Intel Xeon), summing to 8.5 min.", "r²SCAN+rVV10 single point with band energies (12 atoms, 384 k-points, bands at 227 k-points, spin-polarised): 2.3 min on 16 vCPUs (Intel Xeon).", "r²SCAN+rVV10 single point with density of states (12 atoms, 75 k-points, 600-point k-mesh for the density of states, spin-polarised): 81 s on 16 vCPUs (AMD EPYC).", "r²SCAN+rVV10+SOC single point with density of states (12 atoms, 75 k-points, 600-point k-mesh for the density of states): 2.9 min on 16 vCPUs (Intel Xeon).", "Together these used 12 vCPU-hours."]}}